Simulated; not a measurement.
{"formula": "CrNiP", "space_group": "P-62m", "property": "plasma frequency and Fermi velocity", "method": {"name": "r²SCAN", "program": "The DFT code and BoltzTraP2 26.3.1", "known_error": "In our tests on 28 metals, its plasma frequencies missed the measured ones by 13% in the median and were mostly too high, most of all in the magnets Fe and FeSn, at 1.7 and 2.6 times the measured."}, "notes": ["BoltzTraP2 interpolated the bands from 160 irreducible k-points. The sums over the Fermi surface are at 300 K, without spin–orbit coupling. The plasma frequency is Drude's, unscreened. All electrons are taken to have one mean free path λ, which isn't calculated. Correlations that make electrons heavier are left out.", "These are the figures of the magnetic order that is given, and can change much with that order.", "The remaining notes are on the crystal's structure and ground state.", "A real form can lie above another if it is made at high pressure or temperature. DFT can also misrank two forms, as r²SCAN puts rutile above anatase, and hcp Co above bcc.", "r²SCAN puts the magnetic metals Cr, Fe and Co too low in energy beside many of their compounds, so one that has been made can seem unstable, most of all where that element is among its competing phases.", "r²SCAN can give a metal moments that are too large, or that the real one lacks, and can choose the wrong order.", "r²SCAN's large moments on Cr made several metals' volumes over 5% too large in our tests."], "caution": "The crystal's structure or ground state is in some doubt; see the notes after the results.", "structure": {"cell": {"a": 5.953, "c": 3.502}, "sites": [["Cr", "3f", 0.4033, 0, 0], ["Ni", "3g", 0.7441, 0, 0.5], ["P", "1a", 0, 0, 0], ["P", "2d", "1/3", "2/3", 0.5]], "relaxed_in": "r²SCAN", "starting_structure": "a calculated one from the Materials Project"}, "values": {"plasma_frequency_eV": 1.82, "rms_fermi_velocity_1e5_m_per_s": 2.63, "resistivity_times_mean_free_path_1e-16_ohm_m2": 42.5, "lowest_plasma_frequency_eV": 1.79, "highest_plasma_frequency_eV": 1.88, "resistivity_times_mean_free_path_along_best_axis_1e-16_ohm_m2": 37.9, "resistivity_times_mean_free_path_along_worst_axis_1e-16_ohm_m2": 45.2, "spin_polarisation_of_current_percent": 47}, "ground_state": {"method": "r²SCAN", "program": "dft", "energy_above_hull_meV_per_atom": 19, "magnetic_order": "ferromagnetic"}, "notes_on_the_results": {"notes": ["The plasma frequency is 1.79 eV in the ab plane and 1.88 along c, with a root mean square of 1.82.", "The resistivity times λ is 45.2 × 10⁻¹⁶ Ω m² in the ab plane and 37.9 along c, with a harmonic mean of 42.5.", "The mean plasma frequency is 1.56 eV for the majority spin and 0.94 eV for the minority spin, which add in squares. In these sums the two spins have 0.18 and 0.04 states per eV and atom, with root-mean-square velocities of 2.50 and 3.12 × 10⁵ m/s. With one relaxation time, the current's spin polarisation is 47%, in favour of the majority spin.", "The remaining notes are on the crystal's structure and ground state.", "The crystal lies 19 meV per atom above another structure of this formula, one from the Materials Project in space group Pnma."]}, "run_times": {"this_property": ["r²SCAN single point with band energies, 3 runs (9 atoms, 1,134 k-points, spin-polarised): from 19 s (bands at 70 k-points) to 24 s (bands at 320 k-points) on 16 vCPUs, summing to 65 s.", "BoltzTraP2, band interpolation and Boltzmann transport, 2 runs (9 atoms, 11 bands): 8 s (160 irreducible k-points) and 9 s (70 irreducible k-points) on 4 vCPUs (AMD EPYC).", "Together these used 18 vCPU-minutes."]}}